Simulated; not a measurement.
{"formula": "MgAu2Zn", "space_group": "I-4m2", "property": "Mössbauer parameters", "of": {"nucleus": "197Au"}, "method": {"name": "r²SCAN", "program": "dft", "known_error": "Those of linear gold(I) were 11 to 38% too small, and those of square-planar gold(III) up to 1.9 mm/s off, most of all where the measured one is near zero."}, "notes": ["Spin–orbit coupling is left out, which can move the gradients at and beside Au. In our tests it moved some heavy elements' by next to nothing, and Bi's in Bi₂Se₃ by over half."], "caution": "The crystal's structure or ground state is in some doubt; see the notes after the results.", "structure": {"cell": {"a": 3.914, "c": 8.559}, "sites": [["Mg", "2a", 0, 0, 0], ["Au", "2b", 0, 0, 0.5], ["Au", "2c", 0, 0.5, 0.25], ["Zn", "2d", 0, 0.5, 0.75]], "relaxed_in": "r²SCAN", "starting_structure": "a calculated one from the Alexandria database"}, "values": {"sites": {"Au1": {"isomer_shift_mm_per_s": null, "quadrupole_splitting_mm_per_s": -1.28, "Vzz_1e21_V_per_m2": -12.0, "asymmetry": 0, "Vzz_axis": "along c"}, "Au2": {"isomer_shift_mm_per_s": null, "quadrupole_splitting_mm_per_s": -1.48, "Vzz_1e21_V_per_m2": -13.9, "asymmetry": 0, "Vzz_axis": "along c"}}}, "ground_state": {"method": "r²SCAN", "program": "dft", "energy_above_hull_meV_per_atom": 22, "magnetic_order": "none"}, "notes_on_the_results": {"notes": ["The parameters are for atoms at rest. Velocities are for the γ ray of 77.3 keV. The splitting has the sign of eQVzz, for the ground level's tabulated quadrupole moment Q of +547 mb (Stone, IAEA, INDC(NDS)-0833, 2021). A site's number counts its element's sites in the structure's order.", "At Au1 the isomer shift comes out as +2.39 mm/s.", "At Au2 the isomer shift comes out as +2.22 mm/s.", "By Löwdin's projections in the DFT code, Au1's d orbitals hold 9.80 electrons, and dxy + dx²−y² − (dxz + dyz)/2 − dz² is +0.02, with z along the axis of Vzz; Au2's d orbitals hold 9.79 electrons, and dxy + dx²−y² − (dxz + dyz)/2 − dz² is 0.00, with z along the axis of Vzz. These counts move charge from anions to cations, so they compare only between sites with like neighbours, and to about 0.03 electron. A positive imbalance makes Vzz more positive, but uneven p orbitals, which aren't counted, often outweigh it.", "The isomer shift is against a source in Pt, from the density at the nucleus by a straight line that is fitted to the measured shifts of 12 sites. It misses those by nearly a fifth of their range, so the shift isn't given as a value.", "The remaining notes are on the crystal's structure and ground state.", "The crystal lies 22 meV per atom above another structure of this formula, one from OQMD in space group P6_3/mmc."]}, "run_times": {"this_property": ["r²SCAN single point with electric field gradients (4 atoms, 16,000 k-points): 89 s on 4 vCPUs (Intel Xeon).", "r²SCAN single point with electric field gradients on a coarser k-mesh as a check (4 atoms, 6,615 k-points): 60 s on 4 vCPUs (Intel Xeon).", "r²SCAN single point (4 atoms, 3,200 k-points): 45 s on 4 vCPUs (Intel Xeon).", "Together these used 13 vCPU-minutes."]}}